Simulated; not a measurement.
{"formula": "Ca3Cu2In4", "space_group": "C2/m", "property": "optical response and colour of a metal", "method": {"name": "r²SCAN", "program": "dft", "known_error": "In our tests on 21 metals, its reflectance near 633 nm missed the measured one by 4 percentage points in the median, but by 19 to 28 in copper, TiN and AuAl₂, and in an earlier test by 38 in VN."}, "notes": ["The spectrum is that of independent particles, without local fields or spin–orbit coupling. The free electrons' damping isn't calculated, but taken as 0.1 eV. The transitions between bands are smeared by 0.1 eV, and their lifetimes, which would smooth peaks and dips, are left out.", "A reflectance is a flat surface's at normal incidence, and the colour is that of its mirror reflection in daylight. They and ε are means over polarisations. The film is free-standing and has that mean ε, and the sunlight is AM1.5G. The sphere is far smaller than the wavelength, and a value for a range is a mean over photon energy. The dip is the lowest clear local minimum from 390 to 750 nm, and its place is only rough.", "r²SCAN puts the filled d bands of Cu too high, so any transitions from them begin too low, in a true metal by some tenths of an eV.", "The lowest plasmon is taken as the first energy at which ε₁ rises through zero with an ε₂ under 2, or under 5 if that zero is sharp. The strongest peak of energy loss can lie far higher. Over 8 eV ε₁ often grazes zero, so the plasmon can be many eV wide, and another zero could have counted. Its energy hasn't been tested against measurement."], "values": {"unscreened_plasma_energy_of_free_electrons_eV": 3.79, "least_unscreened_plasma_energy_over_polarisations_eV": 2.97, "polarisation_of_plasmon_and_onset": "in the direction in which the crystal conducts best", "lowest_plasmon_eV": 11.49, "interband_onset_eV": null, "reflectance_percent": {"450 nm": 48, "550 nm": 65, "633 nm": 68, "650 nm": 67}, "permittivity_at_633_nm": {"ε1": -12, "ε2": 21}, "dip_in_reflectance": {"wavelength_nm": 410, "reflectance_percent": 44}, "interband_ε2": {"0.5 eV": 46, "0.75 eV": 28, "1 eV": 22, "1.25 eV": 32, "1.5 eV": 27, "2 eV": 19, "3 eV": 9.8, "5 eV": 4.7}, "plasmonic_quality_−ε1/ε2_at_633_nm": 0.56, "colour_CIELAB": {"L*": 84, "a*": -2, "b*": 14, "C*": 15}, "sunlight_absorbed_by_an_opaque_piece_percent": 39, "daylight_through_a_10_nm_film_percent": 30, "width_of_hyperbolic_range_eV": 0.0, "absorption_of_a_small_sphere_in_water_um2_per_um3": {"400 to 700 nm": 23, "700 to 1350 nm": 5.0}, "mean_interband_ε2_from_800_to_2500_nm": 29}, "structure": {"cell": {"a": 11.085, "b": 4.681, "c": 9.122, "beta": 113.33}, "sites": [["Ca", "2a", 0, 0, 0], ["Ca", "4i", 0.3204, 0, 0.3608], ["Cu", "4i", 0.4086, 0, 0.7355], ["In", "4i", 0.0254, 0, 0.3553], ["In", "4i", 0.2664, 0, 0.9149]], "relaxed_in": "r²SCAN", "starting_structure": "a calculated one from the Alexandria database"}, "ground_state": {"method": "r²SCAN", "program": "dft", "energy_above_hull_meV_per_atom": 51, "magnetic_order": "none"}, "notes_on_the_results": {"notes": ["The free electrons' plasma energy is 3.79 eV (4.2 along b, 4.0 nearly perpendicular to the ab plane and 3.0 at 5° from a). The plasmon is given for light polarised in the direction in which the crystal conducts best. That polarisation's ε₁ first rises through zero at 1.11 eV, but with an ε₂ of 21 that is too damped to count as a plasmon. The lowest zero that is sharp, or has little loss, is the plasmon at 11.49 eV.", "Up to 8 eV, the mean ε₂ of the transitions between bands has local peaks of 32 at 1.2 eV and 11 at 3.2 eV. For light polarised in the direction in which the crystal conducts best, the ε₂ of the transitions between bands is already over 1 at 0.3 eV, the lowest energy that is looked at, so no onset is given. A clear window, in which it stays under 1 just above the plasmon, is looked for only where the plasmon lies under 5 eV.", "At 633 nm, depending on the polarisation, the reflectance runs from 66 to 71%, a contrast of 5 points.", "The absorption of a small sphere of it in water has no strong, clear peak between 0.5 and 5 eV, but rises to 113 μm² per μm³ by 5 eV. The sphere's plasmon needs ε₁ near −3.5 and a small ε₂.", "From 0.52 eV to 1.77 eV, ε₁ is negative for one polarisation and positive for another, and that is the widest of several such stretches. But to count as hyperbolic it has to be larger in size than ε₂ in both, and no such range is 0.05 eV wide. Within that stretch it comes nearest at 0.93 eV, where ε is −19 + 22i along c and 23 + 27i perpendicular to the bc plane."]}, "run_times": {"this_property": ["r²SCAN single point with independent-particle optics (9 atoms, 288 k-points, 144-point k-mesh for the optics, 137 bands, k·p interpolation between the k-points): 1.8 min on 4 vCPUs (AMD EPYC)."]}}